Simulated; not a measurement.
{"formula": "MgZr3Mn2", "space_group": "P4/mmm", "property": "magnetic ground state among collinear orders", "method": {"name": "r²SCAN", "program": "dft", "known_error": "On metals of V to Ni other than oxides and halides in our tests, it told rightly whether a magnet has a net moment or is an antiferromagnet in 82 of 96, made strong magnets' net moments 14% too large on average, and gave moments to 13 of 22 that have no magnetic order. Its competing phases and elements may have used any of our builds. Put on one zero, their energies agreed within 0.13 meV per atom in nine of ten, but about one magnetic run in fifty ended in another state."}, "notes": ["The moments are spins alone, and a site's is that within a sphere whose radius is about 0.4 of its atom's shortest bond.", "A label such as Zr1 counts that element's sites, in the structure's order.", "The polarisation is averaged over about 0.1 eV.", "Moments that are too large can reverse the polarisation's sign, as they do in iron.", "In our tests r²SCAN made most magnetic metals' net moments too large, a few by over half. A weak moment can be several times too large, and even a large one may not be real.", "r²SCAN's large moments on Mn made several metals' volumes over 5% too large in our tests."], "caution": "Some of these results are doubtful; see the notes after them.", "values": {"magnetic_order": "ferrimagnetic", "kind_of_order_is_decided_in_this_method": false, "net_moment_μB_per_formula_unit": 5.22, "magnetisation_T": 0.5, "site_moments_μB": {"Zr1": -0.62, "Zr2": -0.46, "Mn": 3.77}, "spin_polarisation_at_fermi_level_percent": 17, "list_of_orders": [{"order": "spins opposed in none of the Mn–Mn pairs at 3.07 Å, none at 4.06 Å and all at 8.92 Å", "energy_meV_per_magnetic_atom": -0.2}, {"order": "parallel spins on Mn with Zr1 opposed", "energy_meV_per_magnetic_atom": 0}, {"order": "spins opposed in none of the Mn–Mn pairs at 3.07 Å, all at 4.06 Å and none at 8.92 Å", "energy_meV_per_magnetic_atom": 20}, {"order": "spins opposed in none of the Mn–Mn pairs at 3.07 Å, all at 4.06 Å and all at 8.92 Å", "energy_meV_per_magnetic_atom": 24}, {"order": "spins opposed in all of the Mn–Mn pairs at 3.07 Å, all at 4.06 Å and all at 8.92 Å", "energy_meV_per_magnetic_atom": 294}]}, "structure": {"cell": {"a": 3.069, "c": 12.984}, "sites": [["Mg", "1a", 0, 0, 0], ["Zr", "1d", 0.5, 0.5, 0.5], ["Zr", "2h", 0.5, 0.5, 0.1947], ["Mn", "2g", 0, 0, 0.3437]], "relaxed_in": "r²SCAN", "starting_structure": "a calculated one from the Alexandria database"}, "ground_state": {"method": "r²SCAN", "program": "dft", "energy_above_hull_meV_per_atom": 86}, "notes_on_the_results": {"notes": ["By their coarse meshes of k-points, the list's energies can be several meV off.", "The crystal's relaxation moved far from the starting structure.", "The magnetic order is undecided, since the lowest states are too close to rank with confidence. One of them has opposed spins and no net moment, and the values are for another.", "This is the lowest state found from 20 collinear starts. The list's distances and energies, per Mn, are from rougher runs with fewer k-points, on the structure relaxed from parallel spins. With the two compared states relaxed and with the full k-points, the best other state whose large spins aren't parallel lies 3.0 meV per Mn higher. The list leaves out further states, from +123 up."]}}